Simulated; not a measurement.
{"formula": "Y3Pd4In7", "space_group": "C2/m", "property": "relaxed structure and formation energy", "method": {"name": "r²SCAN", "program": "dft", "known_error": "On alloys and other crystals with few anions or none in our tests, it missed measured formation enthalpies by 0.05 eV per atom and volumes by 1.5% on average. Its competing phases and elements may have used any of our builds. Put on one zero, their energies agreed within 0.13 meV per atom in nine of ten, but about one magnetic run in fifty ended in another state."}, "notes": ["A learned potential took the relaxation's first steps, and DFT finished it. No distortion of lower symmetry was looked for, except any that an order of spins or orbitals brings, so the crystal may be unstable against one.", "The hull is built from a list of measured and predicted phases of these elements, in the same method. Most of those were relaxed by a learned potential and then loosely by DFT, which in a few left the potential's cell as it was.", "In our tests the cohesive energies of 22 transition metals missed by 0.4 eV per atom on average, and a compound carries its elements' errors in proportion.", "The states at the Fermi level are averaged over about 0.1 eV.", "A label such as Y1 counts that element's sites, in the structure's order.", "The formation energy is relative to hcp Y (ferromagnetic in r²SCAN, unlike the real metal; the moments lower that metal by about 40 meV per Y atom), fcc Pd (ferromagnetic in r²SCAN, unlike the real metal; the moments lower that metal by about 10 meV per Pd atom) and tetragonal In.", "Our list of phases has no other structure of this formula, so none was compared."], "values": {"formation_energy_eV_per_atom": -0.698, "energy_above_hull_meV_per_atom": 48, "cohesive_energy_eV_per_atom": 3.95, "band_gap_eV": 0.0, "states_at_fermi_level_per_eV_per_atom": 0.43, "unenhanced_sommerfeld_coefficient_mJ_per_K2_per_mol_of_atoms": 1.0, "density_g_per_cm3": 8.13, "volume_Å3_per_atom": 21.82, "magnetic_order": "none", "dimensions_of_bonding": 3, "is_polar": false, "nearest_neighbours_Å": {"Pd–In": 2.66, "Y–Pd": 3.16}, "neighbours": {"Y1": "6 Pd (2 at 3.23 and 4 at 3.35 Å) and 10 In (2 at 3.54, 4 at 3.62 and 4 at 3.63 Å)", "Y2": "4 Pd (2 at 3.16 and 2 at 3.21 Å) and 10 In at 3.19 to 3.50 Å", "Pd1": "6 In (2 at 2.73, 1 at 2.76 and 3 at 2.79 Å) and 3 Y (2 at 3.21 and 1 at 3.23 Å)", "Pd2": "5 In at 2.66 to 2.79 Å and 4 Y (2 at 3.16 and 2 at 3.35 Å)", "In1": "2 Pd at 2.79 Å (180° apart), 6 In (4 at 3.12 and 2 at 3.16 Å) and 4 Y at 3.45 Å [cuboctahedron]", "In2 and In4": "3 Pd at 2.70 to 2.79 Å, 5 In at 2.92 to 3.30 Å and 4 Y at 3.34 to 3.62 Å", "In3": "4 Pd (1 at 2.66, 2 at 2.73 and 1 at 2.76 Å), 1 In at 2.92 Å and 5 Y (2 at 3.19, 1 at 3.43 and 2 at 3.63 Å) [2 more In at 3.44 Å]"}, "lowest_mixture_of_other_formulas": [{"formula": "YPdIn2", "space_group": "I4mm", "share_of_atoms": 0.809, "formation_energy_eV_per_atom": -0.771, "structure_is_by_analogy": true}, {"formula": "Pd2In3", "space_group": "P-3m1", "share_of_atoms": 0.119, "formation_energy_eV_per_atom": -0.556, "structure_is_from": "the Materials Project"}, {"formula": "YPd3In2", "space_group": "Pnma", "share_of_atoms": 0.071, "formation_energy_eV_per_atom": -0.791, "structure_is_by_analogy": true}], "energy_above_that_mixture_meV_per_atom": 48}, "structure": {"cell": {"a": 16.651, "b": 4.426, "c": 10.118, "beta": 124.96}, "sites": [["Y", "2a", 0, 0, 0], ["Y", "4i", 0.3067, 0, 0.2998], ["Pd", "4i", 0.119, 0, 0.8366], ["Pd", "4i", 0.3383, 0, 0.7294], ["In", "2c", 0, 0, 0.5], ["In", "4i", 0.1606, 0, 0.4263], ["In", "4i", 0.3178, 0, 0.9712], ["In", "4i", 0.4945, 0, 0.7123]], "relaxed_in": "r²SCAN", "before_relaxation": {"source": "a calculated one from the Alexandria database", "space_group": "C2/m", "cell": {"a": 16.797, "b": 4.414, "c": 10.281, "beta": 124.98}, "sites": [["Y", "2a", 0, 0, 0], ["Y", "4i", 0.3067, 0, 0.2985], ["Pd", "4i", 0.1183, 0, 0.8334], ["Pd", "4i", 0.3394, 0, 0.7348], ["In", "2c", 0, 0, 0.5], ["In", "4i", 0.1622, 0, 0.4285], ["In", "4i", 0.3175, 0, 0.9728], ["In", "4i", 0.4934, 0, 0.7115]]}}, "notes_on_the_results": {"notes": ["No lower state came from starting with parallel or opposed spins."]}, "run_times": {"relaxation_and_ground_state": ["The learned potential PET-MAD, first guess at the structure, which DFT may not use (14 atoms): 16 s on 4 vCPUs (AMD EPYC).", "r²SCAN single point, 2 runs (14 atoms): 22 s (120 k-points, light settings) and 24 s (40 k-points, spin-polarised) on 4 vCPUs (Intel Xeon).", "r²SCAN single point, 12 runs: from 6 s (14 atoms, 144 k-points, light settings) to 33 s (28 atoms, 60 k-points, spin-polarised, light settings) on 16 vCPUs, summing to 3.7 min.", "r²SCAN relaxation (14 atoms, 135 k-points, 4 steps): 17 s on 16 vCPUs (AMD EPYC).", "r²SCAN single point with band energies (14 atoms, 144 k-points, bands at 218 k-points): 28 s on 16 vCPUs (AMD EPYC).", "Together these used 75 vCPU-minutes."]}}